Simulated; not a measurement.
{"formula": "CuCoPtS4", "space_group": "Imma", "property": "Seebeck coefficient against doping and temperature", "of": {"carriers": "holes"}, "method": {"name": "Boltzmann equation at a constant relaxation time, on r²SCAN's bands with spin–orbit coupling", "program": "The DFT code and BoltzTraP2 26.3.1", "known_error": "In our tests on 18 doped crystals with gaps under 1 eV in r²SCAN, it missed 76 measured coefficients by 24 μV/K in the median, and nine in ten by under 100."}, "notes": ["BoltzTraP2 interpolated the bands from 282 k-points that symmetry leaves distinct, and misses further points near the edges by about 1 meV.", "Each mass is that of one parabolic band with as many holes and the same conductivity or Seebeck coefficient. Those are of the holes alone, and count the undoped crystal's own among them.", "The values without an axis are for grains of all orientations side by side.", "While one sign of carrier conducts, the coefficient depends on how the relaxation time changes with energy, and not on its length. The second set of values has scattering in proportion to the density of states, which in doped crystals missed measurements by more, nearly always falling short, and sometimes had the wrong sign.", "Doping only moves the Fermi level in the static crystal's bands, which is crude at 10²¹ per cm³. Phonon drag and polarons are left out, and whether the crystal can be so doped or so heated isn't calculated.", "The remaining notes are on the crystal's structure and ground state.", "r²SCAN puts Cu's and Ag's filled d levels too high, so such a compound's gap is typically 0.6 to 1.1 eV too narrow, and can close."], "caution": "Some of these results are doubtful; see the notes after them.", "values": {"net_doping_per_cm3": [1e+18, 1e+19, 1e+20, 1e+21], "seebeck_coefficient_microvolt_per_K": {"300 K": [660, 462, 276, 139], "600 K": [102, 573, 394, 210], "900 K": [-284, -95, 395, 239]}, "seebeck_coefficient_with_scattering_by_density_of_states_microvolt_per_K": {"300 K": [563, 366, 184, 83], "600 K": [-218, 468, 313, 156], "900 K": [-355, -256, 306, 202]}, "seebeck_coefficient_by_axis_microvolt_per_K": {"a": {"300 K": [616, 419, 234, 120], "600 K": [108, 548, 370, 198], "900 K": [-286, -101, 384, 234]}, "b": {"300 K": [696, 498, 304, 142], "600 K": [91, 581, 402, 211], "900 K": [-283, -95, 396, 239]}, "c": {"300 K": [708, 511, 320, 154], "600 K": [109, 594, 414, 219], "900 K": [-282, -89, 404, 244]}}, "conductivity_over_relaxation_time_1e18_per_ohm_m_s": {"300 K": [0.0099, 0.099, 0.95, 9.0], "600 K": [0.02, 0.096, 0.95, 9.6], "900 K": [0.41, 0.35, 0.98, 9.3]}, "conductivity_over_relaxation_time_by_axis_1e18_per_ohm_m_s": {"a": {"300 K": [0.015, 0.14, 1.3, 9.0], "600 K": [0.021, 0.1, 1.0, 9.3], "900 K": [0.41, 0.35, 0.96, 8.9]}, "b": {"300 K": [0.0086, 0.086, 0.88, 9.6], "600 K": [0.021, 0.099, 0.98, 10], "900 K": [0.43, 0.38, 1.0, 9.9]}, "c": {"300 K": [0.0066, 0.067, 0.68, 8.4], "600 K": [0.018, 0.086, 0.86, 9.3], "900 K": [0.39, 0.34, 0.94, 9.2]}}, "undoped_seebeck_coefficient_microvolt_per_K": {"600 K": -416, "900 K": -300}, "undoped_seebeck_coefficient_with_scattering_by_density_of_states_microvolt_per_K": {"600 K": -523, "900 K": -362}, "undoped_seebeck_coefficient_by_axis_microvolt_per_K": {"a": {"600 K": -404, "900 K": -302}, "b": {"600 K": -423, "900 K": -300}, "c": {"600 K": -420, "900 K": -299}}, "undoped_conductivity_over_relaxation_time_1e18_per_ohm_m_s": {"600 K": 0.024, "900 K": 0.42}, "undoped_conductivity_over_relaxation_time_by_axis_1e18_per_ohm_m_s": {"a": {"600 K": 0.025, "900 K": 0.42}, "b": {"600 K": 0.026, "900 K": 0.44}, "c": {"600 K": 0.022, "900 K": 0.4}}, "undoped_carriers_of_each_sign_per_cm3": {"600 K": 5.5e+17, "900 K": 1e+19}, "fermi_level_below_the_valence_band_top_eV": {"300 K": [-0.13, -0.07, -0.01, 0.09], "600 K": [-0.31, -0.21, -0.08, 0.06], "900 K": [-0.36, -0.33, -0.18, 0.01]}, "conductivity_mass_in_electron_masses": {"300 K": [2.8, 2.9, 3.0, 3.1], "600 K": [3.0, 3.0, 3.0, 2.9], "900 K": [3.0, 3.0, 3.0, 3.0]}, "seebeck_mass_in_electron_masses": {"300 K": [3.6, 3.6, 3.9, 5.5], "600 K": [4.9, 4.9, 5.0, 5.2], "900 K": [4.6, 4.6, 4.6, 4.5]}, "highest_power_factor_over_relaxation_time_1e10_W_per_m_K2_s": {"300 K": 17, "600 K": 42, "900 K": 53}, "doping_at_that_power_factor_per_cm3": {"300 K": 1e+21, "600 K": 1e+21, "900 K": 1e+21}, "seebeck_coefficient_at_that_power_factor_microvolt_per_K": {"300 K": 139, "600 K": 210, "900 K": 239}, "gap_of_these_bands_eV": 0.67}, "structure": {"cell": {"a": 6.775, "b": 6.952, "c": 9.717}, "sites": [["Cu", "4e", 0, 0.25, 0.6305], ["Co", "4c", 0.25, 0.25, 0.25], ["Pt", "4a", 0, 0, 0], ["S", "8h", 0, 0.0297, 0.2445], ["S", "8i", 0.2369, 0.25, 0.0171]], "relaxed_in": "r²SCAN", "starting_structure": "a calculated one from the Alexandria database"}, "ground_state": {"method": "r²SCAN", "program": "dft", "energy_above_hull_meV_per_atom": 0, "magnetic_order": "none"}, "notes_on_the_results": {"notes": ["The undoped crystal's own electrons and holes change the coefficient by 10 μV/K or more up to 10¹⁹ per cm³ at 600 K and up to 10²⁰ at 900 K, and the second set's often at heavier doping and lower temperature too. Those values, of which some even have their sign reversed, hang on the gap, and on giving electrons and holes the same relaxation time. r²SCAN usually makes a gap too narrow. HSE06 gives these bands a gap of 1.16 eV.", "The bands have a gap of 0.67 eV, against a gap of 0.63 eV without spin–orbit coupling.", "Within 0.3 eV of their top, the valence bands have maxima at Γ (one valley), at Γ (one valley, 0.08 eV lower) and at Γ (one valley, 0.14 eV lower).", "The undoped values hang on the gap, and the coefficient above all on the assumption that electrons and holes have the same relaxation time. At 300 K the gap is too wide for the sums to give them.", "The highest power factor is sought among the dopings of 10¹⁷ to 10²¹ per cm³ that give the coefficient the carriers' own sign, and leave the Fermi level within 0.5 eV of the gap. At 300, 600 and 900 K it is still rising at one of those limits."]}, "run_times": {"this_property": ["r²SCAN+SOC single point with band energies, 4 runs (14 atoms, 72 k-points): from 13 s (bands at 5 k-points) to 62 s (bands at 189 k-points) on 16 vCPUs (AMD EPYC), summing to 2.2 min.", "BoltzTraP2, band interpolation and Boltzmann transport (14 atoms, 14 bands, 282 irreducible k-points): 17 s on 4 vCPUs (AMD EPYC).", "BoltzTraP2, band interpolation and search for valleys (14 atoms, 14 bands, 282 irreducible k-points): 12 s on 4 vCPUs (AMD EPYC).", "Together these used 37 vCPU-minutes."]}}